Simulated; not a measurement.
{"material": "amorphous La₀.₇Al₀.₃O₁.₅ on monolayer WS₂", "family": "amorphous insulators on monolayer channels", "design": {"channel": "WS2", "host": "La", "guest": "Al", "share": 0.3, "nitrogen": 0}, "what": "one cell of amorphous La₀.₇Al₀.₃O₁.₅", "formula": "Al12La28O60", "method": "Quenched from the melt with the learned potential PET-MAD, which also gave the vibrations, and relaxed with its cell in r²SCAN (our DFT code). The gap with vibrations is from one snapshot, so its difference from the gap at rest is noisy. A gap is at Γ. It passes over one filled level for every 20 anions, and up to as many empty ones that are spread over fewer than ten atoms. The optical permittivity is from r²SCAN in VASP.", "check_against_measurements": {"summary": "This method failed its check, against 20 barriers for holes by photoemission on MoS₂ and WS₂ of one or more layers. A change of insulator was 1.31 eV off (root mean square), where 0.5 was allowed and predicting no change gives 1.28. The values were 1.0 eV off, and the worst, one each of TiO₂ and ZnO, 2.5 eV. Three changes of channel on silica were 0.95 eV off, against 0.57. Six conduction edges by internal photoemission were from 0.4 eV too low to 1.4 eV too high. These figures are from before hydrogen was tethered to the anions in the melt. The channel's gap, which the barrier for electrons subtracts, is unchecked, as are the density, the permittivity and the bonds.", "properties": {}}, "caveats": ["By our own rule, a cell is partly crystallised if its cations' strongest Bragg peak is over half a perfect crystal's. Glassy ones have 0.15 to 0.4 of it, and some lie between.", "The hybrid's gaps of these glasses can miss those of real films by about 2 eV either way. Silica's is 9.9 eV against a measured 8.9 (Afanas'ev and Stesmans, 2000)."], "quench_ps": 14.1, "partly_crystallised": false, "density_g_cm3": 5.522, "optical_permittivity_zz": 3.874, "gap_ev": {"r2scan": 3.986, "hse06": 5.039, "dielectric_dependent_pbe0": 5.852, "dielectric_dependent_pbe0_with_vibrations": 5.08}, "cations": {"Al": {"anions_around": 4.167, "median_bond_angstrom": 1.78}, "La": {"anions_around": 6.893, "median_bond_angstrom": 2.484}}, "largest_force_left_ev_angstrom": 0.252, "structure_from_learned_potential": {"lattice_angstrom": [[11.661, 0.0, 0.0], [0.0, 11.661, 0.0], [0.0, 0.0, 11.661]], "sites_fractional": [["Al", 0.0511, 0.6464, 0.8557], ["Al", 0.3815, 0.463, 0.3301], ["Al", 0.1886, 0.3273, 0.4268], ["La", 0.5775, 0.1958, 0.3736], ["La", 0.6087, 0.9352, 0.8421], ["O", 0.735, 0.2564, 0.4934], ["O", 0.2196, 0.9591, 0.5221], ["La", 0.5714, 0.8864, 0.3392], ["O", 0.9842, 0.3725, 0.2341], ["O", 0.1697, 0.8732, 0.2822], ["O", 0.5516, 0.7402, 0.7768], ["O", 0.0334, 0.6505, 0.0025], ["O", 0.5896, 0.6778, 0.0962], ["Al", 0.4312, 0.4199, 0.8617], ["O", 0.204, 0.1354, 0.2108], ["O", 0.0971, 0.4501, 0.4369], ["O", 0.6225, 0.9693, 0.6478], ["O", 0.551, 0.2049, 0.1673], ["La", 0.7964, 0.07, 0.5988], ["O", 0.9695, 0.9912, 0.5356], ["La", 0.357, 0.7327, 0.8089], ["O", 0.086, 0.6882, 0.4465], ["Al", 0.1737, 0.3294, 0.9065], ["O", 0.1173, 0.0029, 0.7609], ["La", 0.121, 0.1671, 0.6452], ["O", 0.2445, 0.7105, 0.6345], ["La", 0.2806, 0.047, 0.8868], ["La", 0.9042, 0.3445, 0.4087], ["O", 0.4071, 0.4098, 0.7133], ["O", 0.8663, 0.712, 0.5876], ["O", 0.4543, 0.0419, 0.3703], ["O", 0.3413, 0.7498, 0.0293], ["O", 0.9308, 0.1795, 0.7214], ["La", 0.648, 0.7609, 0.6042], ["O", 0.6918, 0.0182, 0.19], ["La", 0.651, 0.4204, 0.5601], ["La", 0.186, 0.5152, 0.6456], ["La", 0.359, 0.2662, 0.1379], ["O", 0.1406, 0.1863, 0.9382], ["O", 0.428, 0.5653, 0.8994], ["La", 0.0775, 0.0283, 0.3714], ["O", 0.7205, 0.0269, 0.4127], ["O", 0.9075, 0.8959, 0.0017], ["O", 0.5697, 0.3798, 0.9014], ["O", 0.4103, 0.9356, 0.7856], ["La", 0.9197, 0.3647, 0.8078], ["La", 0.9234, 0.5077, 0.1037], ["La", 0.7461, 0.8242, 0.107], ["O", 0.0013, 0.7817, 0.812], ["O", 0.8273, 0.6629, 0.1939], ["La", 0.0544, 0.8112, 0.1235], ["O", 0.194, 0.6013, 0.8415], ["O", 0.1239, 0.3538, 0.7662], ["Al", 0.4657, 0.7623, 0.1122], ["O", 0.4173, 0.7813, 0.2567], ["O", 0.7093, 0.5746, 0.6909], ["O", 0.9807, 0.5635, 0.75], ["O", 0.531, 0.9033, 0.0962], ["O", 0.6825, 0.735, 0.4018], ["La", 0.0349, 0.223, 0.1304], ["La", 0.4198, 0.0148, 0.5887], ["La", 0.6418, 0.5494, 0.2599], ["O", 0.8052, 0.465, 0.9348], ["O", 0.0878, 0.2176, 0.447], ["O", 0.2913, 0.5686, 0.3915], ["O", 0.319, 0.1635, 0.7105], ["Al", 0.8091, 0.0261, 0.288], ["La", 0.6976, 0.2871, 0.0219], ["La", 0.2908, 0.7745, 0.4343], ["La", 0.2513, 0.562, 0.051], ["O", 0.4723, 0.8288, 0.5115], ["O", 0.0979, 0.4046, 0.0129], ["O", 0.8891, 0.8948, 0.2691], ["O", 0.4913, 0.2267, 0.5566], ["O", 0.5194, 0.4401, 0.3925], ["O", 0.4071, 0.0882, 0.0473], ["O", 0.1683, 0.9429, 0.0318], ["O", 0.1133, 0.6046, 0.2154], ["O", 0.9109, 0.1363, 0.2821], ["La", 0.309, 0.9628, 0.1755], ["Al", 0.3776, 0.2842, 0.6367], ["Al", 0.1395, 0.5745, 0.3596], ["La", 0.0705, 0.8458, 0.6313], ["O", 0.8924, 0.2275, 0.9773], ["O", 0.8274, 0.9475, 0.7791], ["O", 0.7363, 0.4142, 0.1683], ["O", 0.2545, 0.331, 0.5616], ["O", 0.3009, 0.333, 0.3289], ["O", 0.7731, 0.5058, 0.4122], ["Al", 0.5638, 0.0618, 0.0939], ["Al", 0.8597, 0.5764, 0.6549], ["O", 0.3186, 0.3568, 0.9441], ["Al", 0.8714, 0.8317, 0.8661], ["La", 0.6383, 0.5867, 0.8948], ["La", 0.8813, 0.7066, 0.3863], ["La", 0.968, 0.0629, 0.8887], ["O", 0.6403, 0.0868, 0.9656], ["O", 0.7474, 0.7627, 0.9104], ["O", 0.3965, 0.4753, 0.1791], ["O", 0.8657, 0.4286, 0.6141]]}, "structure_after_r2scan": {"lattice_angstrom": [[10.977, -0.004, -0.179], [-0.004, 12.2, 0.114], [-0.179, 0.114, 11.62]], "sites_fractional": [["Al", 0.0359, 0.6132, 0.8664], ["Al", 0.3955, 0.4527, 0.3684], ["Al", 0.1964, 0.2731, 0.3935], ["La", 0.5644, 0.2108, 0.3866], ["La", 0.6127, 0.9192, 0.8256], ["O", 0.7317, 0.269, 0.5013], ["O", 0.2028, 0.9444, 0.5264], ["La", 0.5874, 0.8961, 0.3657], ["O", 0.8681, 0.3377, 0.201], ["O", 0.1505, 0.8721, 0.2973], ["O", 0.5483, 0.737, 0.7696], ["O", 0.0812, 0.6334, 0.0161], ["O", 0.5804, 0.7005, 0.1052], ["Al", 0.4526, 0.4163, 0.8497], ["O", 0.2018, 0.1687, 0.2757], ["O", 0.1167, 0.3861, 0.3179], ["O", 0.6201, 0.9446, 0.6163], ["O", 0.5647, 0.2881, 0.1968], ["La", 0.776, 0.0821, 0.5979], ["O", 0.9571, 0.0052, 0.5566], ["La", 0.3449, 0.7258, 0.8056], ["O", 0.0425, 0.5503, 0.4707], ["Al", 0.1849, 0.3215, 0.9193], ["O", 0.1025, 0.0123, 0.7862], ["La", 0.0977, 0.1702, 0.6503], ["O", 0.2195, 0.7116, 0.6253], ["La", 0.2861, 0.0462, 0.9033], ["La", 0.8982, 0.3699, 0.4106], ["O", 0.4031, 0.3979, 0.704], ["O", 0.861, 0.7122, 0.5747], ["O", 0.4497, 0.0425, 0.3888], ["O", 0.325, 0.7416, 0.0207], ["O", 0.902, 0.188, 0.7304], ["La", 0.6374, 0.7344, 0.5931], ["O", 0.6591, 0.014, 0.1819], ["La", 0.6283, 0.3961, 0.6125], ["La", 0.1816, 0.5114, 0.6421], ["La", 0.3661, 0.2894, 0.1488], ["O", 0.1499, 0.1868, 0.9666], ["O", 0.4447, 0.5526, 0.8972], ["La", 0.0446, 0.0194, 0.3808], ["O", 0.7222, 0.0683, 0.3977], ["O", 0.9246, 0.9019, 0.0075], ["O", 0.6126, 0.3867, 0.8557], ["O", 0.3902, 0.9242, 0.7795], ["La", 0.9058, 0.3757, 0.8016], ["La", 0.9341, 0.5243, 0.1201], ["La", 0.7509, 0.8303, 0.1118], ["O", 0.0046, 0.7565, 0.8312], ["O", 0.8906, 0.7066, 0.1657], ["La", 0.095, 0.7981, 0.1093], ["O", 0.1969, 0.5802, 0.8376], ["O", 0.1152, 0.3429, 0.7811], ["Al", 0.4549, 0.7912, 0.0952], ["O", 0.4265, 0.8376, 0.2361], ["O", 0.7129, 0.574, 0.6951], ["O", 0.9942, 0.5575, 0.7238], ["O", 0.5191, 0.9054, 0.0193], ["O", 0.6753, 0.7159, 0.3789], ["La", 0.0333, 0.2443, 0.1468], ["La", 0.3978, 0.0025, 0.5899], ["La", 0.6232, 0.5586, 0.2498], ["O", 0.8975, 0.5335, 0.9173], ["O", 0.0534, 0.2069, 0.4472], ["O", 0.288, 0.5377, 0.4338], ["O", 0.3083, 0.1552, 0.7147], ["Al", 0.7908, 0.0336, 0.2698], ["La", 0.7061, 0.306, 0.0516], ["La", 0.2702, 0.7566, 0.4322], ["La", 0.2754, 0.5546, 0.0456], ["O", 0.4517, 0.8112, 0.5008], ["O", 0.1374, 0.3956, 0.0419], ["O", 0.8389, 0.8969, 0.3027], ["O", 0.498, 0.2216, 0.5809], ["O", 0.5423, 0.4592, 0.434], ["O", 0.4263, 0.1096, 0.0841], ["O", 0.2042, 0.9584, 0.0592], ["O", 0.1323, 0.6233, 0.2492], ["O", 0.9197, 0.0967, 0.219], ["La", 0.3071, 0.0023, 0.2249], ["Al", 0.3637, 0.271, 0.6388], ["Al", 0.1435, 0.5242, 0.3583], ["La", 0.0549, 0.8654, 0.6637], ["O", 0.8911, 0.2596, 0.9697], ["O", 0.8421, 0.9407, 0.7798], ["O", 0.7102, 0.4938, 0.0801], ["O", 0.2355, 0.3044, 0.5471], ["O", 0.3553, 0.3126, 0.3562], ["O", 0.8262, 0.5311, 0.3181], ["Al", 0.5646, 0.0407, 0.0592], ["Al", 0.8644, 0.5786, 0.6367], ["O", 0.3473, 0.3457, 0.9395], ["Al", 0.8848, 0.8342, 0.8785], ["La", 0.6599, 0.5948, 0.904], ["La", 0.8962, 0.7002, 0.3727], ["La", 0.938, 0.0808, 0.9057], ["O", 0.657, 0.081, 0.9465], ["O", 0.7473, 0.7747, 0.915], ["O", 0.403, 0.4892, 0.2185], ["O", 0.8487, 0.4397, 0.593]]}, "run_times": ["r²SCAN and HSE06 on the channel in our DFT code, 2 runs (3 to 12 atoms): 22 to 28 s each on 16 vCPUs (AMD EPYC, Intel Xeon).", "melt, quench and vibrations of the glass with PET-MAD, 6 runs (100 atoms): 1,392 to 1,941 s each on 4 vCPUs (AMD EPYC).", "r²SCAN relaxation of the glass in our DFT code, 6 runs (100 atoms): 110 to 1,092 s each on 16 vCPUs (AMD EPYC, Intel Xeon).", "levels of the glass in our DFT code, once with HSE06 and twice with dielectric-dependent PBE0, 6 runs (100 atoms): 223 to 820 s each on 16 vCPUs (AMD EPYC, Intel Xeon).", "melt and quench of the film with PET-MAD, 16 runs (122 atoms): 1,803 to 2,709 s each on 4 vCPUs (AMD EPYC).", "relaxation of the sheet on the film with PET-MAD and D3, 16 runs (158 atoms): 371 to 807 s each on 4 vCPUs (AMD EPYC).", "r²SCAN+rVV10 relaxation of the stack in our DFT code, 16 runs (158 atoms): 86 to 162 s each on 16 vCPUs (AMD EPYC)."]}